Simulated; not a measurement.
{"formula": "MnNpSn2S5", "space_group": "Cmc2_1", "property": "Mössbauer parameters", "of": {"nucleus": "237Np"}, "method": {"name": "r²SCAN+rVV10", "program": "dft", "known_error": "In our tests its isomer shifts missed 6 measured ones by 6 mm/s on average, of a range of 92."}, "notes": ["The parameters are for atoms at rest. They are calculated with harder PAW data than usual. Velocities are for the γ ray of 59.54 keV. The coupling is eQVzz, for the ground level's tabulated quadrupole moment Q of +3886 mb (Stone, IAEA, INDC(NDS)-0833, 2021).", "The isomer shift is against NpAl₂, from the density at the nucleus by a straight line that is fitted to the measured shifts of 6 sites. So few sites, of which only one is in a metal, make the known error itself unsure. The one of Np(VI) was missed by 16 mm/s when it was left out of the fit. We haven't compared this nucleus's calculated couplings with measured ones.", "Spin–orbit coupling is left out, which can move the gradients at and beside Np and Sn. In our tests it moved some heavy elements' by next to nothing, and Bi's in Bi₂Se₃ by over half.", "The gradients are those of the magnetic state, whose order, uneven filling of the orbitals or slight distortion can give a site a gradient or an asymmetry that the structure's symmetry forbids.", "The remaining notes are on the crystal's structure and ground state.", "A partly filled 5f shell has several states in r²SCAN, and a calculation can end in one that is up to 0.1 eV per atom above the lowest, with another gap and another ranking of the magnetic orders.", "The ground state's moments on neptunium are the spins alone, without the orbital moments that spin–orbit coupling brings. The real moments on neptunium, and their order, may be quite different, or they may vanish.", "r²SCAN puts the filled 5f levels of neptunium too high and the empty ones too low, so the real gap may be much wider than r²SCAN's.", "r²SCAN+rVV10 can choose the wrong magnetic order, or give one to a crystal that really has none."], "caution": "The crystal's structure or ground state is in some doubt; see the notes after the results.", "structure": {"cell": {"a": 3.987, "b": 17.998, "c": 12.304}, "sites": [["Mn", "4a", 0, 0.0582, 0], ["Np", "4a", 0, 0.2851, 0.4366], ["Sn", "4a", 0, 0.3734, 0.7911], ["Sn", "4a", 0, 0.403, 0.1713], ["S", "4a", 0, -0.0021, 0.1698], ["S", "4a", 0, 0.1356, 0.4372], ["S", "4a", 0, 0.1851, 0.0754], ["S", "4a", 0, 0.2263, 0.7889], ["S", "4a", 0, 0.4362, 0.3929]], "relaxed_in": "r²SCAN+rVV10", "starting_structure": "a calculated one from the Alexandria database"}, "values": {"sites": {"Np": {"isomer_shift_mm_per_s": -3, "quadrupole_coupling_mm_per_s": null}}}, "ground_state": {"method": "r²SCAN+rVV10", "program": "dft", "energy_above_hull_meV_per_atom": 82, "magnetic_order": "antiferromagnetic"}, "notes_on_the_results": {"notes": ["At Np the calculation gives a quadrupole coupling eQVzz of +46.17 mm/s, from Vzz = +23.6 at 66° to its shortest bond (to S) and η = 0.32, with Vzz in 10²¹ V/m².", "No quadrupole coupling is given as a value, since the f shell may be partly filled, and this calculation can't be relied on for which of its orbitals are filled.", "No hyperfine field is given, since at Np it usually comes mostly from the 5f electrons' orbital moment, which needs spin–orbit coupling.", "The remaining notes are on the crystal's structure and ground state.", "In its magnetic order, a distortion shifts atoms by up to 0.01 Å, which is averaged out in the structure that is given."]}, "run_times": {"this_property": ["r²SCAN+rVV10 single point with electric field gradients (36 atoms, 40 k-points, spin-polarised, 800 eV cutoff): 13 min on 32 vCPUs (Intel Xeon)."]}}